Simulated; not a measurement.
{"formula": "Cd3ZnTe4", "space_group": "I-42m", "property": "point defect", "of": {"defect": "In on Cd's site", "site": ["Cd", "4d", 0, 0.5, 0.25]}, "method": {"name": "r²SCAN+rVV10 supercell at one k-point, searched from several starting structures in PBEsol, corrected for its size, and set against HSE06's band edges", "program": "VASP 6.6.1, with our DFT code for the band edges and the permittivity, and pydefect 0.10.1 for the correction", "known_error": "Twenty donors' levels were 0.15 eV from measured ones on average, but the seven deeper than 0.1 eV were 0.4 off and the worst 1.4; formation energies were 0.5 eV off for Schottky and Frenkel pairs, nearly all in halides, and a like calculation of neutral oxygen vacancies was 0.8 eV off."}, "notes": ["Only the nearest neighbours are listed, so longer bonds may be left out.", "The remaining notes are on the crystal's structure and ground state.", "The gap in r²SCAN+rVV10 is typically 20 to 30% too narrow, by our tests.", "With spin–orbit coupling a gap in r²SCAN+rVV10 is usually too narrow, so it needn't be nearer the real one than the gap without."], "caution": "Some of these results are doubtful; see the notes after them.", "values": {"host_band_gap_eV": 1.71, "stable_charges": [1, 0], "transition_levels": [{"charges": "+1/0", "above_valence_band_eV": 1.7, "below_conduction_band_eV": 0.01, "kind": "shallow donor"}], "formation_energy_with_fermi_level_at_valence_band_top_eV": {"+1": -0.76, "0": 0.93, "-1": 2.73}, "formation_energy_with_fermi_level_in_mid_gap_eV": 0.09, "growth_for_these_energies": {"favours_the_defect": "most", "chemical_potentials_from_elements_at_0_K_eV": {"In": -0.01, "Cd": -0.16}, "in_equilibrium_with": ["solid ZnTe from the Materials Project", "solid InTe (structure by analogy)"]}}, "structure": {"cell": {"a": 6.409, "c": 12.79}, "sites": [["Cd", "2a", 0, 0, 0], ["Cd", "4d", 0, 0.5, 0.25], ["Zn", "2b", 0, 0, 0.5], ["Te", "8i", 0.2377, 0.2377, 0.3803]], "relaxed_in": "r²SCAN+rVV10", "starting_structure": "a calculated one from the Alexandria database"}, "ground_state": {"method": "r²SCAN+rVV10", "program": "our DFT code", "energy_above_hull_meV_per_atom": 4, "magnetic_order": "none"}, "notes_on_the_results": {"notes": ["Charges from +1 to −1 were calculated, in a supercell of 48 atoms whose images lie 12.0 Å apart. There, at one mean-value k-point, away from Γ, VASP relaxed ten defect structures with PBEsol, and then, with r²SCAN+rVV10, the best at each charge that the defect held. A relaxation stops, often at its first step in the second functional, once it is predicted to gain under 4 meV more in the first or 8 meV in the second, and that gain is counted. One that runs out of steps may have up to 50 meV left. The size correction (after Kumagai and Oba) uses a static permittivity of 10.4 to 10.5 by axis. Of two sites it is on the one that is lowest at a charge of +1, by 0.04 eV in PBEsol. Its other charges were started only there, and on another site its levels may differ.", "Aligned by the mean electrostatic potential, HSE06's valence-band top lies 0.23 eV below r²SCAN+rVV10's, and its conduction-band bottom 0.19 eV above r²SCAN+rVV10's, whose gap is 1.29 eV with the supercell's settings. These values leave out spin–orbit coupling, which narrows the ground state's gap by 0.27 eV. Unless it is said below, a deep level stays put while those edges move, so its depth changes by that edge's shift.", "The level (+1/0) is shallow: no deeper state of its electron was found by a search that began in PBEsol, and a hydrogen-like model with a calculated band mass of 0.11 free-electron masses binds it by roughly 0.014 eV. No negative state was found to be stable in the gap (though the crossing (+1/−1) lies only 0.03 eV inside the conduction band).", "At a charge of +1, it has 4 Te at 2.80 Å, where Cd had 4 Te at 2.81 Å.", "At a charge of −1 it or the atoms near it can rearrange, but the best such structure that was found misses being stable by 0.08 eV where it comes nearest: it has 3 Te at 2.98 to 3.04 Å, 2 Cd at 3.16 to 3.21 Å and 1 Zn at 3.28 Å, where Cd had 4 Te at 2.81 Å (of which 1 Te is now 4.25 Å away), and lies 1.9 Å off the site.", "These energies put the crystal 4 meV per atom above its competing phases of other formulas, which is within the functional's error, so it is taken as level with them, which narrows the chemical potentials' range or fixes them.", "With the Fermi level less than 0.76 eV above the valence-band top its energy is below zero, so it would form until it had pushed the Fermi level back."]}, "run_times": {"this_property": ["Our DFT code, r²SCAN single point, 2 runs (8 atoms): 5 s (32 k-points) and 12 s (147 k-points) on 4 vCPUs (Intel Xeon).", "Our DFT code, r²SCAN single point with band energies, 3 runs (8 atoms): from 6 s (32 k-points, bands at 3 k-points) to 19 s (32 k-points, bands at 39 k-points) on 4 vCPUs, summing to 40 s.", "Our DFT code, HSE06 single point (8 atoms, 75 k-points): 46 s on 16 vCPUs (Intel Xeon).", "Our DFT code, r²SCAN DFPT Γ-point phonons, permittivity and Born charges with their ground state (8 atoms, 5×5×5 k-mesh, 7×7×7 k-mesh for the density and further k-points of its own for the field's response): 4.1 min on 4 vCPUs (Intel Xeon 6975P-C).", "pydefect, finite-size charge corrections, 15 runs: 2 to 4 s each on 4 vCPUs, summing to 42 s.", "Its runs, timed or not, include those on the perfect crystal, and any on an element, but not those behind its hull of competing phases."]}}